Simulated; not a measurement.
{"material": "amorphous Be₀.₉Ta₀.₁O₁.₁₅ on 4H-SiC", "family": "amorphous insulators on GaN and silicon carbide", "design": {"channel": "4H-SiC", "host": "Be", "guest": "Ta", "share": 0.1, "nitrogen": 0}, "what": "one cell of amorphous Be₀.₉Ta₀.₁O₁.₁₅", "formula": "Be59Ta6O74", "method": "Quenched from the melt with the learned potential PET-MAD, which also gave the vibrations, and relaxed with its cell in r²SCAN (our DFT code). The gap with vibrations is from one snapshot, so its difference from the gap at rest is noisy. A gap is at Γ. It passes over one filled level for every 20 anions, and up to as many empty ones that are spread over fewer than ten atoms. The optical permittivity is from r²SCAN in VASP.", "check_against_measurements": {"summary": "Barriers for holes were compared with 18 photoemission values from three groups, mostly of simple oxides on GaN. A change of insulator within one group's values was 0.63 eV off, against 1.03 eV for predicting no change, but among the metal oxides alone it was hardly better than predicting no change. Barriers for electrons failed the same check (1.6 eV off, no better than no change), and oxynitrides, the interface's own dipole and the other properties are unchecked.", "properties": {"barrier for holes": {"bar": "missed, with an error in a change of 0.63 eV, where 0.5 was allowed and predicting no change gives 1.03", "least_change_taken_as_resolved": "0.65 eV"}}, "failed": {"barrier for electrons": "an error in a change of 1.63 eV, against a bar of 0.50 and 1.60 for predicting no change"}}, "known_limit": "Against 12 measured cases on GaN and SiC, ten of this method's conduction edges were within about 0.8 eV, as often high as low. MgO's was about 3 eV too low, and that of an oxide of Al and Ti 1.5 eV too high. So a change in the barrier for electrons between insulators was no better than predicting none.", "caveats": ["By our own rule, a cell is partly crystallised if its cations' strongest Bragg peak is over half a perfect crystal's. Glassy ones have 0.15 to 0.4 of it, and some lie between.", "The hybrid's gaps of these glasses can miss those of real films by about 2 eV either way. Silica's is 9.9 eV against a measured 8.9 (Afanas'ev and Stesmans, 2000), and MgO's barriers on GaN are 2.3 eV for holes and 0.1 for electrons, against a measured 1.2 and 2.8 (Supardan and colleagues, 2019)."], "quench_ps": 15.3, "partly_crystallised": false, "density_g_cm3": 3.309, "optical_permittivity_zz": 2.821, "gap_ev": {"r2scan": 4.626, "hse06": 5.854, "dielectric_dependent_pbe0": 7.7, "dielectric_dependent_pbe0_with_vibrations": 7.304}, "cations": {"Be": {"anions_around": 3.441, "median_bond_angstrom": 1.58}, "Ta": {"anions_around": 5.333, "median_bond_angstrom": 1.952}}, "largest_force_left_ev_angstrom": 0.059, "structure_from_learned_potential": {"lattice_angstrom": [[11.192, 0.0, 0.0], [0.0, 11.192, 0.0], [0.0, 0.0, 11.192]], "sites_fractional": [["O", 0.9152, 0.4188, 0.687], ["Be", 0.165, 0.0998, 0.0288], ["Be", 0.5539, 0.9904, 0.5648], ["Be", 0.0562, 0.5088, 0.3028], ["O", 0.0652, 0.4066, 0.523], ["O", 0.1846, 0.7837, 0.2152], ["Be", 0.2074, 0.7046, 0.9384], ["Be", 0.7155, 0.9833, 0.7417], ["O", 0.1101, 0.5642, 0.1796], ["Be", 0.5313, 0.9665, 0.9286], ["O", 0.0707, 0.593, 0.6342], ["O", 0.8296, 0.4012, 0.9147], ["Be", 0.7804, 0.9519, 0.9162], ["Be", 0.9754, 0.5048, 0.5865], ["O", 0.1578, 0.1952, 0.4534], ["Be", 0.1453, 0.8422, 0.0972], ["O", 0.2438, 0.0261, 0.5611], ["Be", 0.6477, 0.2503, 0.1721], ["O", 0.1962, 0.0044, 0.3128], ["Be", 0.6394, 0.7917, 0.9079], ["O", 0.1326, 0.9768, 0.0817], ["O", 0.1134, 0.3757, 0.2981], ["O", 0.3078, 0.3746, 0.1386], ["Be", 0.3201, 0.8923, 0.8618], ["O", 0.0238, 0.7941, 0.7832], ["Be", 0.6642, 0.904, 0.3332], ["O", 0.2027, 0.6223, 0.8266], ["Be", 0.5555, 0.8866, 0.1331], ["Be", 0.1033, 0.0377, 0.2106], ["Be", 0.4563, 0.8361, 0.4724], ["Be", 0.6638, 0.3672, 0.4135], ["Be", 0.6518, 0.4793, 0.2251], ["O", 0.0661, 0.0729, 0.743], ["O", 0.9856, 0.9847, 0.494], ["O", 0.4653, 0.9709, 0.1982], ["O", 0.6855, 0.9539, 0.6137], ["O", 0.6713, 0.8549, 0.2006], ["O", 0.8004, 0.9163, 0.3563], ["O", 0.6805, 0.1062, 0.2137], ["Ta", 0.9288, 0.716, 0.9012], ["Be", 0.7563, 0.1774, 0.3054], ["O", 0.7994, 0.8083, 0.9437], ["O", 0.8323, 0.021, 0.8046], ["Be", 0.566, 0.6517, 0.548], ["Be", 0.816, 0.6703, 0.5675], ["Be", 0.0182, 0.3285, 0.647], ["O", 0.1666, 0.5984, 0.4042], ["Be", 0.2204, 0.7198, 0.4653], ["Be", 0.9848, 0.8487, 0.5214], ["O", 0.2644, 0.4703, 0.6295], ["O", 0.3107, 0.7901, 0.9569], ["Be", 0.3601, 0.128, 0.8921], ["Be", 0.1129, 0.1902, 0.8337], ["O", 0.9437, 0.3589, 0.0984], ["O", 0.5197, 0.4551, 0.1928], ["O", 0.4604, 0.2206, 0.9053], ["Be", 0.4307, 0.7412, 0.0008], ["Be", 0.9441, 0.0952, 0.8156], ["Be", 0.5504, 0.2004, 0.0024], ["O", 0.3226, 0.8065, 0.3942], ["Be", 0.4812, 0.1826, 0.4537], ["Be", 0.8475, 0.3973, 0.2084], ["Be", 0.4361, 0.5584, 0.153], ["O", 0.553, 0.9382, 0.4085], ["Be", 0.4063, 0.6949, 0.3495], ["O", 0.1385, 0.4132, 0.9589], ["O", 0.5835, 0.4296, 0.9237], ["O", 0.6911, 0.2451, 0.033], ["Be", 0.8667, 0.4738, 0.0366], ["O", 0.2222, 0.1464, 0.9123], ["O", 0.5105, 0.708, 0.4383], ["Be", 0.1114, 0.3206, 0.4223], ["O", 0.1131, 0.8007, 0.5319], ["O", 0.2572, 0.8696, 0.7401], ["Be", 0.5734, 0.4561, 0.6787], ["Be", 0.2133, 0.6439, 0.2489], ["O", 0.9139, 0.4871, 0.2992], ["Be", 0.5289, 0.0867, 0.1568], ["O", 0.4597, 0.6119, 0.0271], ["Be", 0.3248, 0.9379, 0.6329], ["O", 0.5346, 0.3319, 0.7074], ["O", 0.6841, 0.5037, 0.3609], ["O", 0.505, 0.2272, 0.1508], ["Be", 0.6984, 0.6261, 0.7472], ["O", 0.404, 0.9962, 0.8792], ["O", 0.9356, 0.5911, 0.0164], ["O", 0.5803, 0.0591, 0.0251], ["O", 0.9633, 0.0119, 0.2496], ["Be", 0.7119, 0.1018, 0.0685], ["Ta", 0.2146, 0.4427, 0.8026], ["Be", 0.3641, 0.5635, 0.6115], ["O", 0.6454, 0.9263, 0.8487], ["O", 0.9331, 0.7688, 0.1636], ["O", 0.6185, 0.6636, 0.8559], ["O", 0.3631, 0.4169, 0.8447], ["Be", 0.4913, 0.3431, 0.8446], ["Be", 0.2565, 0.0923, 0.4055], ["O", 0.8694, 0.7927, 0.5591], ["O", 0.7068, 0.4882, 0.7034], ["Be", 0.7407, 0.8358, 0.5874], ["Be", 0.0232, 0.6553, 0.1125], ["Be", 0.4571, 0.0038, 0.3301], ["Ta", 0.155, 0.7346, 0.6861], ["O", 0.8475, 0.6195, 0.793], ["O", 0.7332, 0.3089, 0.2701], ["Be", 0.85, 0.2311, 0.5059], ["Be", 0.5526, 0.2575, 0.5976], ["Ta", 0.145, 0.3589, 0.1265], ["O", 0.4476, 0.8994, 0.595], ["O", 0.9807, 0.1978, 0.9], ["O", 0.0916, 0.7401, 0.006], ["Ta", 0.8456, 0.9032, 0.1843], ["O", 0.1333, 0.1908, 0.1327], ["Be", 0.8301, 0.4673, 0.7896], ["O", 0.7643, 0.3366, 0.5147], ["Be", 0.7951, 0.4363, 0.6026], ["Be", 0.8974, 0.0205, 0.3833], ["O", 0.1276, 0.3029, 0.7402], ["Be", 0.1611, 0.5167, 0.5347], ["Be", 0.4393, 0.3475, 0.1672], ["Ta", 0.0867, 0.0897, 0.5763], ["O", 0.8109, 0.0053, 0.0449], ["O", 0.8565, 0.5514, 0.5205], ["Be", 0.5538, 0.5632, 0.9357], ["O", 0.8377, 0.1433, 0.4039], ["O", 0.7471, 0.4687, 0.1157], ["Be", 0.2363, 0.8743, 0.3034], ["O", 0.2927, 0.6825, 0.5885], ["Be", 0.6982, 0.3842, 0.9881], ["O", 0.5362, 0.8318, 0.0066], ["Be", 0.9221, 0.3016, 0.9664], ["O", 0.5261, 0.1259, 0.5727], ["O", 0.5452, 0.3049, 0.4569], ["O", 0.6855, 0.7022, 0.6135], ["O", 0.392, 0.1147, 0.3764], ["O", 0.4992, 0.556, 0.6201], ["O", 0.9604, 0.2131, 0.589], ["O", 0.3573, 0.6259, 0.2442], ["Be", 0.8177, 0.5184, 0.3877]]}, "structure_after_r2scan": {"lattice_angstrom": [[11.014, -0.0, 0.109], [-0.0, 11.481, 0.116], [0.109, 0.116, 11.118]], "sites_fractional": [["O", 0.9218, 0.4254, 0.6779], ["Be", 0.1582, 0.0868, 0.0169], ["Be", 0.5554, 0.9916, 0.5692], ["Be", 0.0344, 0.4889, 0.2757], ["O", 0.079, 0.4204, 0.5101], ["O", 0.1872, 0.7913, 0.2235], ["Be", 0.2048, 0.6969, 0.9468], ["Be", 0.7128, 0.9797, 0.7434], ["O", 0.1021, 0.5823, 0.2027], ["Be", 0.5292, 0.9618, 0.9335], ["O", 0.0728, 0.602, 0.6277], ["O", 0.8313, 0.4036, 0.9111], ["Be", 0.7793, 0.9444, 0.9171], ["Be", 0.9826, 0.5131, 0.5761], ["O", 0.1682, 0.2021, 0.4401], ["Be", 0.1517, 0.8367, 0.0978], ["O", 0.2449, 0.0337, 0.5855], ["Be", 0.649, 0.2426, 0.1656], ["O", 0.1999, 0.0108, 0.3043], ["Be", 0.6374, 0.7861, 0.9119], ["O", 0.132, 0.9672, 0.0737], ["O", 0.1045, 0.3691, 0.2824], ["O", 0.3014, 0.3478, 0.1311], ["Be", 0.3147, 0.8892, 0.8753], ["O", 0.0206, 0.7916, 0.7903], ["Be", 0.6625, 0.9028, 0.3423], ["O", 0.1965, 0.6187, 0.8343], ["Be", 0.5522, 0.8812, 0.142], ["Be", 0.1014, 0.0327, 0.2021], ["Be", 0.4583, 0.8429, 0.4805], ["Be", 0.6586, 0.3649, 0.412], ["Be", 0.6397, 0.4728, 0.2217], ["O", 0.0572, 0.0855, 0.7363], ["O", 0.9909, 0.9897, 0.4937], ["O", 0.4644, 0.971, 0.2015], ["O", 0.6897, 0.9506, 0.6147], ["O", 0.6681, 0.853, 0.2115], ["O", 0.7987, 0.9191, 0.3641], ["O", 0.6836, 0.1029, 0.2104], ["Ta", 0.9266, 0.7102, 0.9091], ["Be", 0.7525, 0.1731, 0.3058], ["O", 0.7949, 0.8026, 0.9452], ["O", 0.8279, 0.0205, 0.8068], ["Be", 0.5715, 0.6578, 0.5517], ["Be", 0.8239, 0.6741, 0.5591], ["Be", 0.0248, 0.3362, 0.6367], ["O", 0.2045, 0.6196, 0.417], ["Be", 0.2403, 0.736, 0.4782], ["Be", 0.9951, 0.8568, 0.5231], ["O", 0.2687, 0.4833, 0.631], ["O", 0.3059, 0.7848, 0.9685], ["Be", 0.359, 0.1242, 0.8891], ["Be", 0.1084, 0.1936, 0.825], ["O", 0.9373, 0.3496, 0.0967], ["O", 0.5059, 0.4493, 0.192], ["O", 0.4612, 0.2155, 0.8988], ["Be", 0.4279, 0.7362, 0.0114], ["Be", 0.937, 0.0992, 0.8142], ["Be", 0.5525, 0.1941, 0.9954], ["O", 0.3327, 0.8217, 0.3971], ["Be", 0.4818, 0.1796, 0.4568], ["Be", 0.8337, 0.3849, 0.2038], ["Be", 0.4343, 0.5608, 0.1562], ["O", 0.5527, 0.9449, 0.4154], ["Be", 0.413, 0.7057, 0.3514], ["O", 0.132, 0.4052, 0.9571], ["O", 0.58, 0.4272, 0.9196], ["O", 0.6959, 0.2402, 0.025], ["Be", 0.8638, 0.4709, 0.0356], ["O", 0.2177, 0.1455, 0.9049], ["O", 0.5164, 0.7182, 0.4434], ["Be", 0.1174, 0.3269, 0.4146], ["O", 0.1247, 0.8113, 0.5399], ["O", 0.253, 0.8688, 0.7542], ["Be", 0.5775, 0.4568, 0.6775], ["Be", 0.2116, 0.6529, 0.2691], ["O", 0.8985, 0.4724, 0.2904], ["Be", 0.5282, 0.0837, 0.1544], ["O", 0.4548, 0.6069, 0.0251], ["Be", 0.3252, 0.9411, 0.6503], ["O", 0.5382, 0.3338, 0.704], ["O", 0.6734, 0.4968, 0.356], ["O", 0.5062, 0.2229, 0.1445], ["Be", 0.702, 0.6255, 0.7483], ["O", 0.3988, 0.9929, 0.889], ["O", 0.9313, 0.5881, 0.0297], ["O", 0.5818, 0.0571, 0.0218], ["O", 0.9624, 0.011, 0.2499], ["Be", 0.7155, 0.0963, 0.0645], ["Ta", 0.2137, 0.444, 0.7996], ["Be", 0.3698, 0.575, 0.6172], ["O", 0.6416, 0.9186, 0.8505], ["O", 0.9258, 0.7686, 0.1726], ["O", 0.6187, 0.6612, 0.858], ["O", 0.3612, 0.4125, 0.8449], ["Be", 0.4901, 0.3398, 0.8417], ["Be", 0.2582, 0.1118, 0.3723], ["O", 0.8796, 0.7939, 0.5572], ["O", 0.7117, 0.491, 0.701], ["Be", 0.7489, 0.8364, 0.5898], ["Be", 0.0162, 0.6597, 0.1253], ["Be", 0.4567, 0.0036, 0.3339], ["Ta", 0.1565, 0.7362, 0.6932], ["O", 0.8511, 0.615, 0.799], ["O", 0.7261, 0.3007, 0.2675], ["Be", 0.8524, 0.2374, 0.4994], ["Be", 0.5498, 0.2557, 0.5982], ["Ta", 0.1383, 0.3312, 0.1151], ["O", 0.4478, 0.9023, 0.6046], ["O", 0.9737, 0.199, 0.8977], ["O", 0.0879, 0.7362, 0.0145], ["Ta", 0.8438, 0.9034, 0.1904], ["O", 0.1232, 0.1695, 0.1268], ["Be", 0.8356, 0.4703, 0.7856], ["O", 0.7678, 0.3437, 0.5084], ["Be", 0.7996, 0.4403, 0.597], ["Be", 0.8956, 0.0225, 0.3865], ["O", 0.1293, 0.3086, 0.7344], ["Be", 0.1731, 0.5312, 0.5276], ["Be", 0.4361, 0.3396, 0.1601], ["Ta", 0.0927, 0.0972, 0.5687], ["O", 0.811, 0.9969, 0.0441], ["O", 0.8584, 0.5563, 0.5094], ["Be", 0.5505, 0.5589, 0.9339], ["O", 0.8333, 0.143, 0.407], ["O", 0.7369, 0.4584, 0.1107], ["Be", 0.2416, 0.8822, 0.3038], ["O", 0.3063, 0.6961, 0.6055], ["Be", 0.6953, 0.3814, 0.9831], ["O", 0.5341, 0.8266, 0.0164], ["Be", 0.9131, 0.2992, 0.9631], ["O", 0.5277, 0.1251, 0.5777], ["O", 0.5423, 0.3, 0.458], ["O", 0.6931, 0.7044, 0.6146], ["O", 0.397, 0.1178, 0.3722], ["O", 0.5058, 0.5588, 0.6214], ["O", 0.9698, 0.2276, 0.5736], ["O", 0.3676, 0.6413, 0.2436], ["Be", 0.8082, 0.5113, 0.384]]}, "run_times": ["r²SCAN and HSE06 on the channel's crystal in our DFT code (8 atoms): 8 s on 16 vCPUs (Intel Xeon).", "melt, quench and vibrations of the glass with PET-MAD, 6 runs (139 atoms): 3,179 to 5,063 s each on 4 vCPUs (AMD EPYC).", "r²SCAN relaxation of the glass in our DFT code, 6 runs (139 atoms): 66 to 471 s each on 16 vCPUs (AMD EPYC, Intel Xeon).", "levels of the glass in our DFT code, once with HSE06 and twice with dielectric-dependent PBE0, 6 runs (139 atoms): 142 to 279 s each on 16 vCPUs (AMD EPYC, Intel Xeon).", "melt and quench of the insulator on the channel with PET-MAD, 10 runs (309 atoms): 1,184 to 1,861 s each on 16 vCPUs (AMD EPYC, Intel Xeon).", "r²SCAN relaxation of the stack in our DFT code, 10 runs (405 atoms): 203 to 634 s each on 16 vCPUs (Intel Xeon)."]}